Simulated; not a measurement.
{"formula": "Pb2Cu(AsO4)2", "space_group": "C2/m", "property": "effective masses", "method": {"name": "r²SCAN without spin–orbit coupling or phonons, as the bare bands' conductivity masses, averaged over each edge's carriers at 300 K", "program": "The DFT code and BoltzTraP2 26.3.1"}, "notes": ["A carrier's mass is the harmonic mean over directions.", "The distance to the next band is the least at one k-point, among the states within 0.1 eV of the edge.", "The masses are averaged over magnetic domains.", "The moments are held in their order, which a real crystal may have lost at 300 K. Another order, even of nearly the same energy, can halve or double a heavy mass.", "Values are capped at 50 mₑ. A heavier mass is only rough, and the interpolation's noise can make it far too light.", "The remaining notes are on the crystal's structure and ground state.", "r²SCAN binds monovalent Cu in oxides too weakly against divalent Cu and the metal, by about 0.1 eV for each Cu atom in our test against measurement. So it makes Cu₂O unstable against CuO and Cu, though the real one is stable.", "r²SCAN can choose the wrong magnetic order, or give one to a crystal that really has none."], "caution": "Some of these results are doubtful; see the notes after them.", "structure": {"cell": {"a": 11.833, "b": 5.276, "c": 6.885, "beta": 106.72}, "sites": [["Pb", "4i", 0.3399, 0, 0.283], ["Cu", "2a", 0, 0, 0], ["As", "4i", 0.3556, 0, 0.7956], ["O", "4i", 0.216, 0, 0.6457], ["O", "4i", 0.4496, 0, 0.6523], ["O", "8j", 0.1247, 0.2463, 0.0441]], "relaxed_in": "r²SCAN", "starting_structure": "a calculated one, made by putting other elements into a structure from the Materials Project or the Crystallography Open Database and relaxing it with the learned potential PET-OMat"}, "values": {"electron_mass_mₑ": 5.5, "electron_masses_by_direction_mₑ": {"along b": 2.5, "along a": 6.9, "normal to the ab plane": "over 50"}, "electron_density_of_states_mass_mₑ": 7.3, "effective_density_of_conduction_states_at_300_K_per_cm3": 5e+20, "distance_to_the_next_conduction_band_of_its_spin_eV": 1.77, "hole_mass_mₑ": 6.3, "hole_masses_by_direction_mₑ": {"at 4° from a": 4.3, "along b": 5.1, "at 4° from the normal to the ab plane": 19}, "hole_density_of_states_mass_mₑ": 7.7, "effective_density_of_valence_states_at_300_K_per_cm3": 5.4e+20, "distance_to_the_next_valence_band_of_its_spin_eV": 0.28}, "ground_state": {"method": "r²SCAN", "program": "dft", "energy_above_hull_meV_per_atom": 13, "magnetic_order": "antiferromagnetic"}, "notes_on_the_results": {"notes": ["Electrons: 2.51 mₑ along b, 6.89 along a and 230 normal to the ab plane, with a harmonic mean of 5.48. Their density-of-states mass, with all bands and valleys, is 7.32 mₑ. At the edge's own wavevector, the next band of its spin lies 2.59 eV higher. Among the states within 0.1 eV of the edge, that vertical distance falls to about 1.77 eV.", "The gap of these bands, 1.79 eV, is well under HSE06's, 3.86, but HSE06 can overstate the gaps of such compounds, so either may be the nearer.", "The magnetic cell is twice as large as the crystal's primitive cell. That folds the bands, so the next band can be the same one, brought from another wavevector.", "The remaining notes are on the crystal's structure and ground state.", "Without a U, the gap in r²SCAN of a compound with moments on an open d shell can be several times too narrow."], "on_the_method": {"known_error": "We have no test on magnets or on bands as narrow as its electrons' and holes', whose masses depend strongly on the functional, and whose real carriers often hop as small polarons."}}, "run_times": {"this_property": ["r²SCAN single point with band energies, 5 runs (26 atoms, 120 k-points, spin-polarised): from 51 s (bands at 1 k-point) to 4.5 min (bands at 320 k-points) on 16 vCPUs (Intel Xeon), summing to 12 min.", "BoltzTraP2, band interpolation and Boltzmann transport (26 atoms, 6 bands, 335 irreducible k-points): 3 s on 4 vCPUs (AMD EPYC).", "Together these used 3.3 vCPU-hours."]}}